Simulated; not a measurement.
{"material": "amorphous Sm₀.₆Lu₀.₄O₁.₀₉N₀.₂₇ on 4H-SiC", "family": "amorphous insulators on GaN and silicon carbide", "design": {"channel": "4H-SiC", "host": "Sm", "guest": "Lu", "share": 0.4, "nitrogen": 0.2}, "what": "one periodic stack of amorphous Sm₀.₆Lu₀.₄O₁.₀₉N₀.₂₇ and 4H-SiC(0001), with two interfaces", "formula": "Lu16Sm24C120H24N14O51Si120", "method": "Quenched from the melt with the learned potential PET-MAD, and partly relaxed in r²SCAN (our DFT code) with the channel's inner planes held. The barriers use this stack's line-up, HSE06 edges for the channel, and dielectric-dependent PBE0 edges for the vibrating glass. The channel is two mirrored halves, whose backs are capped with hydrogen and face each other across a gap.", "check_against_measurements": {"summary": "Barriers for holes were compared with 18 photoemission values from three groups, mostly of simple oxides on GaN. A change of insulator within one group's values was 0.63 eV off, against 1.03 eV for predicting no change, but among the metal oxides alone it was hardly better than predicting no change. Barriers for electrons failed the same check (1.6 eV off, no better than no change), and oxynitrides, the interface's own dipole and the other properties are unchecked.", "properties": {"barrier for holes": {"bar": "missed, with an error in a change of 0.63 eV, where 0.5 was allowed and predicting no change gives 1.03", "least_change_taken_as_resolved": "0.65 eV"}}, "failed": {"barrier for electrons": "an error in a change of 1.63 eV, against a bar of 0.50 and 1.60 for predicting no change"}}, "known_limit": "Against 12 measured cases on GaN and SiC, ten of this method's conduction edges were within about 0.8 eV, as often high as low. MgO's was about 3 eV too low, and that of an oxide of Al and Ti 1.5 eV too high. So a change in the barrier for electrons between insulators was no better than predicting none. Where our DFT code holds a lanthanide's 4f shell in the core, it uses pslibrary's PAW files with an added f projector. That projector was set by agreement with VASP, so a repeat in VASP isn't wholly independent.", "caveats": ["The learned potential treated Sm as Y. DFT has Sm with its 4f shell in the core, so the edges leave out any 4f levels.", "By our own rule, a cell is partly crystallised if its cations' strongest Bragg peak is over half a perfect crystal's. Glassy ones have 0.15 to 0.4 of it, and some lie between.", "The hybrid's gaps of these glasses can miss those of real films by about 2 eV either way. Silica's is 9.9 eV against a measured 8.9 (Afanas'ev and Stesmans, 2000), and MgO's barriers on GaN are 2.3 eV for holes and 0.1 for electrons, against a measured 1.2 and 2.8 (Supardan and colleagues, 2019)."], "quench_ps": 13.8, "partly_crystallised": false, "strongest_bragg_peak_of_the_cations": 0.381, "barriers_ev": {"electrons": -0.405, "holes": 0.923}, "r2scan_gap_at_one_k_point_ev": 1.156, "largest_force_left_ev_angstrom": 0.529, "structure_from_learned_potential": {"lattice_angstrom": [[9.228, 5.328, 0.0], [-9.228, 5.328, 0.0], [0.0, 0.0, 46.55]], "sites_fractional": [["Si", 0.9983, 0.4983, 0.5915], ["Si", 0.1667, 0.8467, 0.5884], ["Si", 0.9926, 0.0024, 0.588], ["Si", 0.1718, 0.3337, 0.5923], ["Si", 0.3403, 0.6699, 0.5902], ["Si", 0.3398, 0.1719, 0.5864], ["Si", 0.5035, 0.5017, 0.5907], ["Si", 0.6697, 0.8324, 0.5884], ["Si", 0.4987, 0.0061, 0.5884], ["Si", 0.6699, 0.3375, 0.59], ["Si", 0.8367, 0.669, 0.5901], ["Si", 0.8223, 0.1599, 0.5882], ["C", 0.1692, 0.6721, 0.5779], ["C", 0.3343, 0.0027, 0.5736], ["C", 0.1681, 0.1685, 0.5755], ["C", 0.335, 0.5015, 0.5765], ["C", 0.5024, 0.8371, 0.5759], ["C", 0.5047, 0.3392, 0.5748], ["C", 0.6687, 0.6662, 0.5755], ["C", 0.8281, 0.9994, 0.5734], ["C", 0.6635, 0.1692, 0.5742], ["C", 0.8369, 0.5033, 0.5756], ["C", 0.998, 0.8361, 0.5747], ["C", 0.9996, 0.3306, 0.5774], ["Si", 0.1669, 0.6674, 0.5359], ["Si", 0.3335, 0.0006, 0.5339], ["Si", 0.1674, 0.1675, 0.535], ["Si", 0.3333, 0.4999, 0.5356], ["Si", 0.5004, 0.8339, 0.5351], ["Si", 0.5006, 0.3344, 0.5348], ["Si", 0.667, 0.666, 0.5351], ["Si", 0.8323, 0.9998, 0.5341], ["Si", 0.6661, 0.1673, 0.5345], ["Si", 0.834, 0.5006, 0.5353], ["Si", 0.9993, 0.8332, 0.5347], ["Si", 0.0002, 0.3329, 0.536], ["C", 0.1667, 0.5, 0.5212], ["C", 0.3333, 0.8333, 0.5212], ["C", 0.1667, 1.0, 0.5212], ["C", 0.3333, 0.3333, 0.5212], ["C", 0.5, 0.6667, 0.5212], ["C", 0.5, 0.1667, 0.5212], ["C", 0.6667, 0.5, 0.5212], ["C", 0.8333, 0.8333, 0.5212], ["C", 0.6667, 1.0, 0.5212], ["C", 0.8333, 0.3333, 0.5212], ["C", 0.0, 0.6667, 0.5212], ["C", 0.0, 0.1667, 0.5212], ["Si", 0.1667, 0.5, 0.4805], ["Si", 0.3333, 0.8333, 0.4805], ["Si", 0.1667, 1.0, 0.4805], ["Si", 0.3333, 0.3333, 0.4805], ["Si", 0.5, 0.6667, 0.4805], ["Si", 0.5, 0.1667, 0.4805], ["Si", 0.6667, 0.5, 0.4805], ["Si", 0.8333, 0.8333, 0.4805], ["Si", 0.6667, 1.0, 0.4805], ["Si", 0.8333, 0.3333, 0.4805], ["Si", 0.0, 0.6667, 0.4805], ["Si", 0.0, 0.1667, 0.4805], ["C", 0.1667, 0.6667, 0.467], ["C", 0.3333, 0.0, 0.467], ["C", 0.1667, 0.1667, 0.467], ["C", 0.3333, 0.5, 0.467], ["C", 0.5, 0.8333, 0.467], ["C", 0.5, 0.3333, 0.467], ["C", 0.6667, 0.6667, 0.467], ["C", 0.8333, 0.0, 0.467], ["C", 0.6667, 0.1667, 0.467], ["C", 0.8333, 0.5, 0.467], ["C", 0.0, 0.8333, 0.467], ["C", 0.0, 0.3333, 0.467], ["Si", 0.1667, 0.6667, 0.4264], ["Si", 0.3333, 0.0, 0.4264], ["Si", 0.1667, 0.1667, 0.4264], ["Si", 0.3333, 0.5, 0.4264], ["Si", 0.5, 0.8333, 0.4264], ["Si", 0.5, 0.3333, 0.4264], ["Si", 0.6667, 0.6667, 0.4264], ["Si", 0.8333, 0.0, 0.4264], ["Si", 0.6667, 0.1667, 0.4264], ["Si", 0.8333, 0.5, 0.4264], ["Si", 0.0, 0.8333, 0.4264], ["Si", 0.0, 0.3333, 0.4264], ["C", 1.0, 0.5, 0.413], ["C", 0.1667, 0.8333, 0.413], ["C", 0.0, 0.0, 0.413], ["C", 0.1667, 0.3333, 0.413], ["C", 0.3333, 0.6667, 0.413], ["C", 0.3333, 0.1667, 0.413], ["C", 0.5, 0.5, 0.413], ["C", 0.6667, 0.8333, 0.413], ["C", 0.5, 1.0, 0.413], ["C", 0.6667, 0.3333, 0.413], ["C", 0.8333, 0.6667, 0.413], ["C", 0.8333, 0.1667, 0.413], ["Si", 1.0, 0.5, 0.3723], ["Si", 0.1667, 0.8333, 0.3723], ["Si", 0.0, 0.0, 0.3723], ["Si", 0.1667, 0.3333, 0.3723], ["Si", 0.3333, 0.6667, 0.3723], ["Si", 0.3333, 0.1667, 0.3723], ["Si", 0.5, 0.5, 0.3723], ["Si", 0.6667, 0.8333, 0.3723], ["Si", 0.5, 1.0, 0.3723], ["Si", 0.6667, 0.3333, 0.3723], ["Si", 0.8333, 0.6667, 0.3723], ["Si", 0.8333, 0.1667, 0.3723], ["C", 0.1667, 0.6667, 0.3588], ["C", 0.3333, 0.0, 0.3588], ["C", 0.1667, 0.1667, 0.3588], ["C", 0.3333, 0.5, 0.3588], ["C", 0.5, 0.8333, 0.3588], ["C", 0.5, 0.3333, 0.3588], ["C", 0.6667, 0.6667, 0.3588], ["C", 0.8333, 0.0, 0.3588], ["C", 0.6667, 0.1667, 0.3588], ["C", 0.8333, 0.5, 0.3588], ["C", 0.0, 0.8333, 0.3588], ["C", 0.0, 0.3333, 0.3588], ["H", 0.1667, 0.6667, 0.3358], ["H", 0.3333, 0.0, 0.3358], ["H", 0.1667, 0.1667, 0.3358], ["H", 0.3333, 0.5, 0.3358], ["H", 0.5, 0.8333, 0.3358], ["H", 0.5, 0.3333, 0.3358], ["H", 0.6667, 0.6667, 0.3358], ["H", 0.8333, 0.0, 0.3358], ["H", 0.6667, 0.1667, 0.3358], ["H", 0.8333, 0.5, 0.3358], ["H", 0.0, 0.8333, 0.3358], ["H", 0.0, 0.3333, 0.3358], ["Si", 0.999, 0.4966, 0.0006], ["Si", 0.1651, 0.8343, 0.0015], ["Si", 0.0012, 0.0022, 0.9974], ["Si", 0.1704, 0.3384, 0.9997], ["Si", 0.3353, 0.6678, 0.0021], ["Si", 0.3327, 0.1666, 0.999], ["Si", 0.5049, 0.4989, 0.9998], ["Si", 0.6661, 0.8302, 0.0015], ["Si", 0.501, 0.0005, 0.9997], ["Si", 0.6697, 0.3325, 0.9994], ["Si", 0.8355, 0.6688, 0.9997], ["Si", 0.8324, 0.1669, 0.9999], ["C", 0.1658, 0.6656, 0.0137], ["C", 0.3338, 0.0011, 0.0132], ["C", 0.1673, 0.1682, 0.0125], ["C", 0.3383, 0.5016, 0.0136], ["C", 0.5011, 0.8347, 0.0141], ["C", 0.5013, 0.3314, 0.0126], ["C", 0.6683, 0.6649, 0.0139], ["C", 0.834, 0.0001, 0.0127], ["C", 0.6673, 0.1669, 0.0136], ["C", 0.8342, 0.5008, 0.0131], ["C", 0.9991, 0.8358, 0.0134], ["C", 0.0007, 0.3322, 0.0135], ["Si", 0.1661, 0.6663, 0.0544], ["Si", 0.3336, 0.0007, 0.054], ["Si", 0.1665, 0.1666, 0.0535], ["Si", 0.3344, 0.4999, 0.0542], ["Si", 0.5003, 0.834, 0.0545], ["Si", 0.5001, 0.3327, 0.0537], ["Si", 0.667, 0.6661, 0.0543], ["Si", 0.834, 0.0003, 0.0537], ["Si", 0.6667, 0.1668, 0.054], ["Si", 0.8333, 0.5002, 0.0539], ["Si", 0.9995, 0.8341, 0.0539], ["Si", 1.0, 0.3328, 0.0541], ["C", 0.1667, 0.5, 0.0675], ["C", 0.3333, 0.8333, 0.0675], ["C", 0.1667, 1.0, 0.0675], ["C", 0.3333, 0.3333, 0.0675], ["C", 0.5, 0.6667, 0.0675], ["C", 0.5, 0.1667, 0.0675], ["C", 0.6667, 0.5, 0.0675], ["C", 0.8333, 0.8333, 0.0675], ["C", 0.6667, 1.0, 0.0675], ["C", 0.8333, 0.3333, 0.0675], ["C", 0.0, 0.6667, 0.0675], ["C", 0.0, 0.1667, 0.0675], ["Si", 0.1667, 0.5, 0.1082], ["Si", 0.3333, 0.8333, 0.1082], ["Si", 0.1667, 1.0, 0.1082], ["Si", 0.3333, 0.3333, 0.1082], ["Si", 0.5, 0.6667, 0.1082], ["Si", 0.5, 0.1667, 0.1082], ["Si", 0.6667, 0.5, 0.1082], ["Si", 0.8333, 0.8333, 0.1082], ["Si", 0.6667, 1.0, 0.1082], ["Si", 0.8333, 0.3333, 0.1082], ["Si", 0.0, 0.6667, 0.1082], ["Si", 0.0, 0.1667, 0.1082], ["C", 0.1667, 0.6667, 0.1217], ["C", 0.3333, 0.0, 0.1217], ["C", 0.1667, 0.1667, 0.1217], ["C", 0.3333, 0.5, 0.1217], ["C", 0.5, 0.8333, 0.1217], ["C", 0.5, 0.3333, 0.1217], ["C", 0.6667, 0.6667, 0.1217], ["C", 0.8333, 0.0, 0.1217], ["C", 0.6667, 0.1667, 0.1217], ["C", 0.8333, 0.5, 0.1217], ["C", 0.0, 0.8333, 0.1217], ["C", 0.0, 0.3333, 0.1217], ["Si", 0.1667, 0.6667, 0.1623], ["Si", 0.3333, 0.0, 0.1623], ["Si", 0.1667, 0.1667, 0.1623], ["Si", 0.3333, 0.5, 0.1623], ["Si", 0.5, 0.8333, 0.1623], ["Si", 0.5, 0.3333, 0.1623], ["Si", 0.6667, 0.6667, 0.1623], ["Si", 0.8333, 0.0, 0.1623], ["Si", 0.6667, 0.1667, 0.1623], ["Si", 0.8333, 0.5, 0.1623], ["Si", 0.0, 0.8333, 0.1623], ["Si", 0.0, 0.3333, 0.1623], ["C", 1.0, 0.5, 0.1757], ["C", 0.1667, 0.8333, 0.1757], ["C", 0.0, 0.0, 0.1757], ["C", 0.1667, 0.3333, 0.1757], ["C", 0.3333, 0.6667, 0.1757], ["C", 0.3333, 0.1667, 0.1757], ["C", 0.5, 0.5, 0.1757], ["C", 0.6667, 0.8333, 0.1757], ["C", 0.5, 1.0, 0.1757], ["C", 0.6667, 0.3333, 0.1757], ["C", 0.8333, 0.6667, 0.1757], ["C", 0.8333, 0.1667, 0.1757], ["Si", 1.0, 0.5, 0.2164], ["Si", 0.1667, 0.8333, 0.2164], ["Si", 0.0, 0.0, 0.2164], ["Si", 0.1667, 0.3333, 0.2164], ["Si", 0.3333, 0.6667, 0.2164], ["Si", 0.3333, 0.1667, 0.2164], ["Si", 0.5, 0.5, 0.2164], ["Si", 0.6667, 0.8333, 0.2164], ["Si", 0.5, 1.0, 0.2164], ["Si", 0.6667, 0.3333, 0.2164], ["Si", 0.8333, 0.6667, 0.2164], ["Si", 0.8333, 0.1667, 0.2164], ["C", 0.1667, 0.6667, 0.2299], ["C", 0.3333, 0.0, 0.2299], ["C", 0.1667, 0.1667, 0.2299], ["C", 0.3333, 0.5, 0.2299], ["C", 0.5, 0.8333, 0.2299], ["C", 0.5, 0.3333, 0.2299], ["C", 0.6667, 0.6667, 0.2299], ["C", 0.8333, 0.0, 0.2299], ["C", 0.6667, 0.1667, 0.2299], ["C", 0.8333, 0.5, 0.2299], ["C", 0.0, 0.8333, 0.2299], ["C", 0.0, 0.3333, 0.2299], ["H", 0.1667, 0.6667, 0.2529], ["H", 0.3333, 0.0, 0.2529], ["H", 0.1667, 0.1667, 0.2529], ["H", 0.3333, 0.5, 0.2529], ["H", 0.5, 0.8333, 0.2529], ["H", 0.5, 0.3333, 0.2529], ["H", 0.6667, 0.6667, 0.2529], ["H", 0.8333, 0.0, 0.2529], ["H", 0.6667, 0.1667, 0.2529], ["H", 0.8333, 0.5, 0.2529], ["H", 0.0, 0.8333, 0.2529], ["H", 0.0, 0.3333, 0.2529], ["N", 0.2531, 0.2137, 0.7411], ["O", 0.28, 0.6334, 0.739], ["Lu", 0.3723, 0.8298, 0.7116], ["Lu", 0.0578, 0.488, 0.7166], ["O", 0.2654, 0.8865, 0.9137], ["Lu", 0.2864, 0.551, 0.8266], ["O", 0.1822, 0.3558, 0.9648], ["O", 0.934, 0.5843, 0.915], ["N", 0.5766, 0.8515, 0.9095], ["O", 0.086, 0.5473, 0.8301], ["O", 0.6489, 0.1665, 0.814], ["Sm", 0.7208, 0.1777, 0.7026], ["O", 0.0573, 0.98, 0.6809], ["N", 0.9988, 0.4953, 0.6282], ["Sm", 0.5867, 0.9223, 0.6515], ["O", 0.998, 0.4878, 0.965], ["O", 0.7908, 0.1384, 0.6226], ["N", 0.6695, 0.3409, 0.6257], ["O", 0.6726, 0.8243, 0.6235], ["O", 0.3666, 0.7805, 0.8069], ["Sm", 0.3374, 0.4473, 0.7418], ["Lu", 0.1627, 0.1974, 0.9378], ["O", 0.8657, 0.8654, 0.9055], ["Lu", 0.4038, 0.1651, 0.7173], ["Lu", 0.9758, 0.2105, 0.8692], ["O", 0.637, 0.2822, 0.909], ["N", 0.5891, 0.2409, 0.7535], ["O", 0.3456, 0.5067, 0.7879], ["Lu", 0.8041, 0.8006, 0.7754], ["N", 0.6286, 0.3326, 0.6909], ["Sm", 0.4364, 0.0956, 0.9325], ["O", 0.2902, 0.1811, 0.8984], ["O", 0.5046, 0.499, 0.6253], ["O", 0.6793, 0.3355, 0.9639], ["O", 0.846, 0.6785, 0.6254], ["Sm", 0.4712, 0.7414, 0.7693], ["Sm", 0.1496, 0.0113, 0.7681], ["O", 0.4755, 0.0228, 0.8643], ["O", 0.1503, 0.6981, 0.6897], ["Sm", 0.8629, 0.3315, 0.9312], ["Sm", 0.488, 0.659, 0.9381], ["O", 0.977, 0.1998, 0.9139], ["Lu", 0.3867, 0.8138, 0.8855], ["Lu", 0.6871, 0.8243, 0.7125], ["O", 0.9099, 0.3705, 0.682], ["N", 0.6037, 0.6326, 0.7468], ["Lu", 0.6844, 0.7966, 0.8781], ["Sm", 0.2814, 0.0358, 0.8567], ["Lu", 0.5038, 0.2304, 0.7966], ["Sm", 0.5799, 0.9384, 0.8281], ["Sm", 0.3595, 0.4636, 0.6597], ["Sm", 0.6868, 0.4975, 0.9337], ["Sm", 0.1788, 0.6975, 0.6437], ["Sm", 0.7958, 0.9861, 0.9362], ["Lu", 0.9693, 0.2834, 0.6465], ["O", 0.2503, 0.9375, 0.7329], ["Sm", 0.7209, 0.1203, 0.7665], ["N", 0.0011, 0.0049, 0.9601], ["Lu", 0.0299, 0.1336, 0.7131], ["O", 0.3346, 0.6686, 0.9666], ["O", 0.7766, 0.0177, 0.8577], ["O", 0.6891, 0.9083, 0.7928], ["O", 0.1563, 0.8288, 0.9665], ["O", 0.1859, 0.3866, 0.6998], ["O", 0.483, 0.0272, 0.6835], ["O", 0.3485, 0.2481, 0.673], ["N", 0.1817, 0.3267, 0.6294], ["O", 0.5017, 0.0044, 0.9649], ["O", 0.8, 0.687, 0.6891], ["Lu", 0.5029, 0.1985, 0.6522], ["O", 0.8356, 0.6699, 0.9639], ["O", 0.1731, 0.8766, 0.6235], ["O", 0.1643, 0.8048, 0.8569], ["N", 0.9895, 0.8244, 0.7968], ["O", 0.4772, 0.7139, 0.8535], ["O", 0.4891, 0.7402, 0.6843], ["O", 0.6569, 0.8163, 0.9663], ["O", 0.8892, 0.3464, 0.8764], ["O", 0.2038, 0.3499, 0.8547], ["Sm", 0.0209, 0.8004, 0.711], ["O", 0.5645, 0.5608, 0.902], ["Sm", 0.7019, 0.4871, 0.7281], ["Sm", 0.8061, 0.4944, 0.6572], ["N", 0.5831, 0.9342, 0.7374], ["O", 0.826, 0.1696, 0.9645], ["O", 0.3025, 0.0479, 0.8088], ["O", 0.9312, 0.5825, 0.7332], ["Sm", 0.4019, 0.3834, 0.8747], ["Lu", 0.8488, 0.8521, 0.6528], ["Lu", 0.0422, 0.5803, 0.8734], ["O", 0.219, 0.6013, 0.8991], ["O", 0.4848, 0.0121, 0.6234], ["O", 0.4995, 0.2988, 0.8453], ["N", 0.9757, 0.011, 0.6232], ["Sm", 0.1693, 0.6667, 0.9407], ["O", 0.5216, 0.5025, 0.9642], ["Sm", 0.1794, 0.0969, 0.6422], ["O", 0.9046, 0.2421, 0.7362], ["Sm", 0.0035, 0.8287, 0.9334], ["Sm", 0.1409, 0.7563, 0.8096], ["Sm", 0.6593, 0.2423, 0.8626], ["N", 0.9323, 0.9319, 0.74], ["N", 0.7947, 0.0205, 0.6817], ["O", 0.3294, 0.1687, 0.963], ["O", 0.355, 0.6786, 0.6259]]}, "structure_after_r2scan": {"lattice_angstrom": [[9.228, 5.328, 0.0], [-9.228, 5.328, 0.0], [0.0, 0.0, 46.55]], "sites_fractional": [["Si", 0.9978, 0.4958, 0.5912], ["Si", 0.1638, 0.8421, 0.5878], ["Si", 0.9908, 0.0003, 0.5883], ["Si", 0.1731, 0.336, 0.5919], ["Si", 0.3414, 0.6695, 0.59], ["Si", 0.3375, 0.1711, 0.5787], ["Si", 0.5037, 0.5033, 0.59], ["Si", 0.6706, 0.831, 0.588], ["Si", 0.4993, 0.0058, 0.5887], ["Si", 0.669, 0.335, 0.5904], ["Si", 0.836, 0.6678, 0.5898], ["Si", 0.8219, 0.1589, 0.5884], ["C", 0.1692, 0.6707, 0.5779], ["C", 0.3333, 0.0013, 0.5736], ["C", 0.1672, 0.1676, 0.5755], ["C", 0.3354, 0.5018, 0.5761], ["C", 0.503, 0.8374, 0.5762], ["C", 0.5037, 0.3381, 0.5748], ["C", 0.6688, 0.6651, 0.575], ["C", 0.8286, 0.9991, 0.5735], ["C", 0.6632, 0.1682, 0.5744], ["C", 0.8356, 0.5013, 0.5759], ["C", 0.9974, 0.8356, 0.5746], ["C", 0.9996, 0.3291, 0.5771], ["Si", 0.1664, 0.6667, 0.5358], ["Si", 0.3335, 0.9996, 0.5331], ["Si", 0.1659, 0.1668, 0.5339], ["Si", 0.3334, 0.5006, 0.5354], ["Si", 0.5012, 0.8343, 0.5351], ["Si", 0.5017, 0.3351, 0.5338], ["Si", 0.6671, 0.6663, 0.5349], ["Si", 0.832, 0.9992, 0.5341], ["Si", 0.6666, 0.1671, 0.5346], ["Si", 0.834, 0.5, 0.5354], ["Si", 0.9983, 0.8327, 0.5346], ["Si", 1.0, 0.3328, 0.5358], ["C", 0.1667, 0.5, 0.5212], ["C", 0.3333, 0.8333, 0.5212], ["C", 0.1667, 1.0, 0.5212], ["C", 0.3333, 0.3333, 0.5212], ["C", 0.5, 0.6667, 0.5212], ["C", 0.5, 0.1667, 0.5212], ["C", 0.6667, 0.5, 0.5212], ["C", 0.8333, 0.8333, 0.5212], ["C", 0.6667, 1.0, 0.5212], ["C", 0.8333, 0.3333, 0.5212], ["C", 0.0, 0.6667, 0.5212], ["C", 0.0, 0.1667, 0.5212], ["Si", 0.1667, 0.5, 0.4805], ["Si", 0.3333, 0.8333, 0.4805], ["Si", 0.1667, 1.0, 0.4805], ["Si", 0.3333, 0.3333, 0.4805], ["Si", 0.5, 0.6667, 0.4805], ["Si", 0.5, 0.1667, 0.4805], ["Si", 0.6667, 0.5, 0.4805], ["Si", 0.8333, 0.8333, 0.4805], ["Si", 0.6667, 1.0, 0.4805], ["Si", 0.8333, 0.3333, 0.4805], ["Si", 0.0, 0.6667, 0.4805], ["Si", 0.0, 0.1667, 0.4805], ["C", 0.1667, 0.6667, 0.467], ["C", 0.3333, 0.0, 0.467], ["C", 0.1667, 0.1667, 0.467], ["C", 0.3333, 0.5, 0.467], ["C", 0.5, 0.8333, 0.467], ["C", 0.5, 0.3333, 0.467], ["C", 0.6667, 0.6667, 0.467], ["C", 0.8333, 0.0, 0.467], ["C", 0.6667, 0.1667, 0.467], ["C", 0.8333, 0.5, 0.467], ["C", 0.0, 0.8333, 0.467], ["C", 0.0, 0.3333, 0.467], ["Si", 0.1667, 0.6667, 0.4264], ["Si", 0.3333, 0.0, 0.4264], ["Si", 0.1667, 0.1667, 0.4264], ["Si", 0.3333, 0.5, 0.4264], ["Si", 0.5, 0.8333, 0.4264], ["Si", 0.5, 0.3333, 0.4264], ["Si", 0.6667, 0.6667, 0.4264], ["Si", 0.8333, 0.0, 0.4264], ["Si", 0.6667, 0.1667, 0.4264], ["Si", 0.8333, 0.5, 0.4264], ["Si", 0.0, 0.8333, 0.4264], ["Si", 0.0, 0.3333, 0.4264], ["C", 1.0, 0.5, 0.413], ["C", 0.1667, 0.8333, 0.413], ["C", 0.0, 0.0, 0.413], ["C", 0.1667, 0.3333, 0.413], ["C", 0.3333, 0.6667, 0.413], ["C", 0.3333, 0.1667, 0.413], ["C", 0.5, 0.5, 0.413], ["C", 0.6667, 0.8333, 0.413], ["C", 0.5, 1.0, 0.413], ["C", 0.6667, 0.3333, 0.413], ["C", 0.8333, 0.6667, 0.413], ["C", 0.8333, 0.1667, 0.413], ["Si", 1.0, 0.5, 0.3723], ["Si", 0.1667, 0.8333, 0.3723], ["Si", 0.0, 0.0, 0.3723], ["Si", 0.1667, 0.3333, 0.3723], ["Si", 0.3333, 0.6667, 0.3723], ["Si", 0.3333, 0.1667, 0.3723], ["Si", 0.5, 0.5, 0.3723], ["Si", 0.6667, 0.8333, 0.3723], ["Si", 0.5, 1.0, 0.3723], ["Si", 0.6667, 0.3333, 0.3723], ["Si", 0.8333, 0.6667, 0.3723], ["Si", 0.8333, 0.1667, 0.3723], ["C", 0.1667, 0.6667, 0.3588], ["C", 0.3333, 0.0, 0.3588], ["C", 0.1667, 0.1667, 0.3588], ["C", 0.3333, 0.5, 0.3588], ["C", 0.5, 0.8333, 0.3588], ["C", 0.5, 0.3333, 0.3588], ["C", 0.6667, 0.6667, 0.3588], ["C", 0.8333, 0.0, 0.3588], ["C", 0.6667, 0.1667, 0.3588], ["C", 0.8333, 0.5, 0.3588], ["C", 0.0, 0.8333, 0.3588], ["C", 0.0, 0.3333, 0.3588], ["H", 0.1667, 0.6667, 0.3358], ["H", 0.3333, 0.0, 0.3358], ["H", 0.1667, 0.1667, 0.3358], ["H", 0.3333, 0.5, 0.3358], ["H", 0.5, 0.8333, 0.3358], ["H", 0.5, 0.3333, 0.3358], ["H", 0.6667, 0.6667, 0.3358], ["H", 0.8333, 0.0, 0.3358], ["H", 0.6667, 0.1667, 0.3358], ["H", 0.8333, 0.5, 0.3358], ["H", 0.0, 0.8333, 0.3358], ["H", 0.0, 0.3333, 0.3358], ["Si", 0.9939, 0.4933, 0.0014], ["Si", 0.1656, 0.8349, 0.0011], ["Si", 0.9968, 0.9986, 0.9973], ["Si", 0.17, 0.3395, 0.9993], ["Si", 0.3319, 0.6678, 0.0029], ["Si", 0.3309, 0.166, 0.9991], ["Si", 0.5037, 0.4968, 0.0005], ["Si", 0.6601, 0.8242, 0.0014], ["Si", 0.5009, 0.9995, 0.9995], ["Si", 0.667, 0.3303, 0.9997], ["Si", 0.8343, 0.666, 0.9997], ["Si", 0.8306, 0.164, 0.0006], ["C", 0.1619, 0.6642, 0.0139], ["C", 0.3337, 0.0009, 0.0131], ["C", 0.1647, 0.1674, 0.012], ["C", 0.3371, 0.5015, 0.0137], ["C", 0.4989, 0.8335, 0.0144], ["C", 0.499, 0.3291, 0.0131], ["C", 0.6677, 0.663, 0.0142], ["C", 0.8297, 0.9956, 0.0126], ["C", 0.6661, 0.1655, 0.0138], ["C", 0.8309, 0.4985, 0.0137], ["C", 0.9986, 0.8341, 0.0131], ["C", 0.9999, 0.3305, 0.0137], ["Si", 0.1652, 0.6661, 0.0544], ["Si", 0.3336, 0.0006, 0.0538], ["Si", 0.1659, 0.1664, 0.0533], ["Si", 0.3342, 0.4998, 0.0542], ["Si", 0.5002, 0.834, 0.0545], ["Si", 0.4997, 0.3321, 0.0539], ["Si", 0.6671, 0.6658, 0.0543], ["Si", 0.833, 0.9991, 0.0536], ["Si", 0.6663, 0.1664, 0.0541], ["Si", 0.8327, 0.4998, 0.0541], ["Si", 0.9994, 0.8338, 0.0538], ["Si", 1.0, 0.3325, 0.0541], ["C", 0.1667, 0.5, 0.0675], ["C", 0.3333, 0.8333, 0.0675], ["C", 0.1667, 1.0, 0.0675], ["C", 0.3333, 0.3333, 0.0675], ["C", 0.5, 0.6667, 0.0675], ["C", 0.5, 0.1667, 0.0675], ["C", 0.6667, 0.5, 0.0675], ["C", 0.8333, 0.8333, 0.0675], ["C", 0.6667, 1.0, 0.0675], ["C", 0.8333, 0.3333, 0.0675], ["C", 0.0, 0.6667, 0.0675], ["C", 0.0, 0.1667, 0.0675], ["Si", 0.1667, 0.5, 0.1082], ["Si", 0.3333, 0.8333, 0.1082], ["Si", 0.1667, 1.0, 0.1082], ["Si", 0.3333, 0.3333, 0.1082], ["Si", 0.5, 0.6667, 0.1082], ["Si", 0.5, 0.1667, 0.1082], ["Si", 0.6667, 0.5, 0.1082], ["Si", 0.8333, 0.8333, 0.1082], ["Si", 0.6667, 1.0, 0.1082], ["Si", 0.8333, 0.3333, 0.1082], ["Si", 0.0, 0.6667, 0.1082], ["Si", 0.0, 0.1667, 0.1082], ["C", 0.1667, 0.6667, 0.1217], ["C", 0.3333, 0.0, 0.1217], ["C", 0.1667, 0.1667, 0.1217], ["C", 0.3333, 0.5, 0.1217], ["C", 0.5, 0.8333, 0.1217], ["C", 0.5, 0.3333, 0.1217], ["C", 0.6667, 0.6667, 0.1217], ["C", 0.8333, 0.0, 0.1217], ["C", 0.6667, 0.1667, 0.1217], ["C", 0.8333, 0.5, 0.1217], ["C", 0.0, 0.8333, 0.1217], ["C", 0.0, 0.3333, 0.1217], ["Si", 0.1667, 0.6667, 0.1623], ["Si", 0.3333, 0.0, 0.1623], ["Si", 0.1667, 0.1667, 0.1623], ["Si", 0.3333, 0.5, 0.1623], ["Si", 0.5, 0.8333, 0.1623], ["Si", 0.5, 0.3333, 0.1623], ["Si", 0.6667, 0.6667, 0.1623], ["Si", 0.8333, 0.0, 0.1623], ["Si", 0.6667, 0.1667, 0.1623], ["Si", 0.8333, 0.5, 0.1623], ["Si", 0.0, 0.8333, 0.1623], ["Si", 0.0, 0.3333, 0.1623], ["C", 1.0, 0.5, 0.1757], ["C", 0.1667, 0.8333, 0.1757], ["C", 0.0, 0.0, 0.1757], ["C", 0.1667, 0.3333, 0.1757], ["C", 0.3333, 0.6667, 0.1757], ["C", 0.3333, 0.1667, 0.1757], ["C", 0.5, 0.5, 0.1757], ["C", 0.6667, 0.8333, 0.1757], ["C", 0.5, 1.0, 0.1757], ["C", 0.6667, 0.3333, 0.1757], ["C", 0.8333, 0.6667, 0.1757], ["C", 0.8333, 0.1667, 0.1757], ["Si", 1.0, 0.5, 0.2164], ["Si", 0.1667, 0.8333, 0.2164], ["Si", 0.0, 0.0, 0.2164], ["Si", 0.1667, 0.3333, 0.2164], ["Si", 0.3333, 0.6667, 0.2164], ["Si", 0.3333, 0.1667, 0.2164], ["Si", 0.5, 0.5, 0.2164], ["Si", 0.6667, 0.8333, 0.2164], ["Si", 0.5, 1.0, 0.2164], ["Si", 0.6667, 0.3333, 0.2164], ["Si", 0.8333, 0.6667, 0.2164], ["Si", 0.8333, 0.1667, 0.2164], ["C", 0.1667, 0.6667, 0.2299], ["C", 0.3333, 0.0, 0.2299], ["C", 0.1667, 0.1667, 0.2299], ["C", 0.3333, 0.5, 0.2299], ["C", 0.5, 0.8333, 0.2299], ["C", 0.5, 0.3333, 0.2299], ["C", 0.6667, 0.6667, 0.2299], ["C", 0.8333, 0.0, 0.2299], ["C", 0.6667, 0.1667, 0.2299], ["C", 0.8333, 0.5, 0.2299], ["C", 0.0, 0.8333, 0.2299], ["C", 0.0, 0.3333, 0.2299], ["H", 0.1667, 0.6667, 0.2529], ["H", 0.3333, 0.0, 0.2529], ["H", 0.1667, 0.1667, 0.2529], ["H", 0.3333, 0.5, 0.2529], ["H", 0.5, 0.8333, 0.2529], ["H", 0.5, 0.3333, 0.2529], ["H", 0.6667, 0.6667, 0.2529], ["H", 0.8333, 0.0, 0.2529], ["H", 0.6667, 0.1667, 0.2529], ["H", 0.8333, 0.5, 0.2529], ["H", 0.0, 0.8333, 0.2529], ["H", 0.0, 0.3333, 0.2529], ["N", 0.2511, 0.1956, 0.738], ["O", 0.2705, 0.6156, 0.7414], ["Lu", 0.3721, 0.8138, 0.7141], ["Lu", 0.0624, 0.4716, 0.7182], ["O", 0.2264, 0.8581, 0.9104], ["Lu", 0.2579, 0.5235, 0.8266], ["O", 0.1854, 0.3624, 0.9641], ["O", 0.9176, 0.5659, 0.9122], ["N", 0.5446, 0.8285, 0.9088], ["O", 0.0423, 0.4943, 0.8247], ["O", 0.6369, 0.1498, 0.8129], ["Sm", 0.7274, 0.1607, 0.7035], ["O", 0.0659, 0.9775, 0.6811], ["N", 0.9991, 0.4881, 0.628], ["Sm", 0.575, 0.9026, 0.6513], ["O", 0.9824, 0.4789, 0.9661], ["O", 0.7909, 0.1371, 0.6229], ["N", 0.659, 0.3335, 0.6261], ["O", 0.6802, 0.8216, 0.6229], ["O", 0.3318, 0.7473, 0.8033], ["Sm", 0.3431, 0.43, 0.7421], ["Lu", 0.1507, 0.1908, 0.9384], ["O", 0.8378, 0.8423, 0.9037], ["Lu", 0.4142, 0.1503, 0.7195], ["Lu", 0.9611, 0.184, 0.8691], ["O", 0.6138, 0.2629, 0.9091], ["N", 0.592, 0.2359, 0.7546], ["O", 0.3339, 0.4762, 0.7894], ["Lu", 0.8159, 0.795, 0.7789], ["N", 0.6361, 0.3206, 0.6923], ["Sm", 0.4087, 0.0708, 0.9317], ["O", 0.2587, 0.1543, 0.8996], ["O", 0.5099, 0.5016, 0.6244], ["O", 0.6752, 0.3307, 0.9644], ["O", 0.8493, 0.6793, 0.625], ["Sm", 0.4762, 0.7188, 0.7709], ["Sm", 0.1661, 0.0157, 0.7711], ["O", 0.4355, 0.0004, 0.8622], ["O", 0.1487, 0.6833, 0.6923], ["Sm", 0.8493, 0.3182, 0.9311], ["Sm", 0.4548, 0.6272, 0.9383], ["O", 0.968, 0.1827, 0.9136], ["Lu", 0.3549, 0.7887, 0.8839], ["Lu", 0.6911, 0.8062, 0.7138], ["O", 0.9171, 0.3629, 0.6825], ["N", 0.6226, 0.6208, 0.7503], ["Lu", 0.6511, 0.7708, 0.8779], ["Sm", 0.2052, 0.9624, 0.8482], ["Lu", 0.5236, 0.2534, 0.7988], ["Sm", 0.5429, 0.9155, 0.8275], ["Sm", 0.3665, 0.4672, 0.6604], ["Sm", 0.6784, 0.4908, 0.9327], ["Sm", 0.1793, 0.6941, 0.6448], ["Sm", 0.7711, 0.971, 0.9361], ["Lu", 0.9736, 0.2763, 0.6461], ["O", 0.2603, 0.9242, 0.7371], ["Sm", 0.7256, 0.1069, 0.7688], ["N", 0.9913, 0.9985, 0.96], ["Lu", 0.0398, 0.1271, 0.714], ["O", 0.3255, 0.6727, 0.9678], ["O", 0.7482, 0.0018, 0.8584], ["O", 0.687, 0.8903, 0.7954], ["O", 0.1655, 0.8381, 0.9659], ["O", 0.1836, 0.3715, 0.7011], ["O", 0.4711, 0.0094, 0.686], ["O", 0.359, 0.2507, 0.6734], ["N", 0.1866, 0.3268, 0.6286], ["O", 0.5048, 0.0009, 0.9646], ["O", 0.8051, 0.6843, 0.6906], ["Lu", 0.51, 0.1943, 0.656], ["O", 0.8377, 0.6652, 0.964], ["O", 0.1723, 0.8741, 0.6227], ["O", 0.1746, 0.7504, 0.8536], ["N", 0.0107, 0.8225, 0.8036], ["O", 0.4493, 0.6886, 0.8516], ["O", 0.4829, 0.7173, 0.6865], ["O", 0.639, 0.7969, 0.9665], ["O", 0.8776, 0.32, 0.8768], ["O", 0.1827, 0.3234, 0.8524], ["Sm", 0.0277, 0.797, 0.7133], ["O", 0.5405, 0.5413, 0.9001], ["Sm", 0.7158, 0.4721, 0.7325], ["Sm", 0.8088, 0.4915, 0.6573], ["N", 0.5843, 0.9177, 0.7385], ["O", 0.8256, 0.1637, 0.9654], ["O", 0.3172, 0.094, 0.81], ["O", 0.9573, 0.5821, 0.7441], ["Sm", 0.3893, 0.3511, 0.8726], ["Lu", 0.8547, 0.8528, 0.6531], ["Lu", 0.021, 0.5495, 0.8714], ["O", 0.1947, 0.5706, 0.8979], ["O", 0.4775, 0.0096, 0.6236], ["O", 0.5526, 0.3441, 0.8427], ["N", 0.9818, 0.0172, 0.6238], ["Sm", 0.1519, 0.6525, 0.9406], ["O", 0.518, 0.4937, 0.9652], ["Sm", 0.1919, 0.0918, 0.6413], ["O", 0.9167, 0.2371, 0.7371], ["Sm", 0.9981, 0.8268, 0.9312], ["Sm", 0.0911, 0.6673, 0.7917], ["Sm", 0.6445, 0.2165, 0.863], ["N", 0.9375, 0.9251, 0.7432], ["N", 0.7886, 0.995, 0.6822], ["O", 0.3239, 0.1682, 0.9632], ["O", 0.3601, 0.6778, 0.6257]]}, "definitions": "The barrier for holes is the channel's valence edge less the insulator's, and that for electrons is the insulator's conduction edge less the channel's. By our own rule, the glass's valence edge passes over one filled level for every 20 anions, which in oxides usually puts it 0.2 to 0.7 eV under the highest, and with nitrogen can put it further. Its conduction edge passes over up to as many empty levels that are spread over fewer than ten atoms.", "run_times": ["r²SCAN and HSE06 on the channel's crystal in our DFT code (8 atoms): 8 s on 16 vCPUs (Intel Xeon).", "melt, quench and vibrations of the glass with PET-MAD, 6 runs (99 atoms): 1,732 to 2,058 s each on 4 vCPUs (AMD EPYC).", "r²SCAN relaxation of the glass in our DFT code, 6 runs (99 atoms): 402 to 1,537 s each on 16 vCPUs (Intel Xeon).", "levels of the glass in our DFT code, once with HSE06 and twice with dielectric-dependent PBE0, 6 runs (99 atoms): 718 to 1,061 s each on 16 vCPUs (Intel Xeon).", "melt and quench of the insulator on the channel with PET-MAD, 10 runs (273 atoms): 756 to 3,607 s each on 16 vCPUs (AMD EPYC, Intel Xeon).", "r²SCAN relaxation of the stack in our DFT code, 10 runs (369 atoms): 290 to 799 s each on 16 vCPUs (Intel Xeon)."]}